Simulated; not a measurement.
{"material": "amorphous Ge₄₁Sb₂₅Se₃₄", "family": "selector and phase-change alloys", "design": {"base": "Ge", "second": "Se", "second_percent": 34, "third": "Sb", "third_percent": 25, "fourth": null, "fourth_percent": 0}, "nominal_atomic_percent": {"Ge": 41.0, "Sb": 25.0, "Se": 34.0}, "method": "One cell of this glass, which learned potentials quenched from the melt and DFT then relaxed. One cell's values scatter about the glass's. The melts were cooled under a load, which was chosen to bring six trial glasses near their measured densities. So fast a quench leaves more disorder than a real glass has, and the composition may really crystallise or unmix. VASP then calculated the cells in r²SCAN+rVV10 at one k-point, without spin. A cell counts as relaxed if no force is over 0.15 eV/Å. A learned potential proposes how the ions follow a strain or a field, and directions in which it slides are pinned. That can leave one cell's modulus a fifth too high. The moduli are Voigt's averages, an upper bound. Neighbours are counted within 0.4 Å of the sum of their covalent radii but not across four-membered rings, and their means are over the atoms. The mean bond length averages each kind of bond's median. The formation energy is from the elements' crystals and molecules, whose runs had their own cutoff and k-meshes, with no correction. The electrons' responses are plain r²SCAN's. The spectrum is of independent electrons on a finer mesh, with the empty bands raised by HSE06's shift. Tauc's line is fitted where α is 100,000 to 400,000 per cm. The index is at 1550 nm, from that spectrum alone. The index leaves out the defects' absorption, below the Tauc gap or under 0.25 eV in r²SCAN. A nearly gapless cell's index can be a fifth from the others'.", "check_against_measurements": {"summary": "Against measurements on chalcogenide films and glasses, this method's mean error, and its root-mean-square error in a change, were: density 3% low and 4% (32 cases, and 1 with no value); Young's modulus 14% low and 20% (32 cases); index 7% high and 11% (18 cases); dielectric constant κ 4% high and 24% (8 cases, and 2 with no value); Tauc gap 22% low and 29% (27 cases). Over amorphous materials of all sorts, they were 1% high and 2% for 50 bond lengths, and 1% high and 13% for 53 coordination numbers. Between like materials the Tauc gap did no better than predicting no change. There were too few cases to judge dielectric constant κ. No formation energy or thermal conductivity was compared.", "properties": {"density": {"bar": "met", "least_change_taken_as_resolved": "10%"}, "Young's modulus": {"bar": "missed, with an error in a change of 20%, against a bar of 13% and 44% for predicting no change", "least_change_taken_as_resolved": "22%"}, "refractive index": {"bar": "missed, with an error in a change of 11%, against a bar of 3.5% and 22% for predicting no change", "least_change_taken_as_resolved": "13%"}, "mean bond length": {"bar": "missed, with an error in a change of 2.7% among films, against a bar of 2% and 22% for predicting no change", "least_change_taken_as_resolved": "4%"}, "mean coordination number": {"bar": "missed, with an error in a change of 13% (15% among films), against a bar of 10% and 69% for predicting no change", "least_change_taken_as_resolved": "17%"}}, "failed": {"Tauc gap, between like materials": "an error in a change of 29%, against a bar of 9% and 24% for predicting no change"}}, "atoms_in_the_cell": {"Ge": 40, "Sb": 24, "Se": 33}, "density_g_per_cm3": 5.282, "youngs_modulus_gpa": 38.138, "mean_coordination": 3.155, "mean_bond_length_angstrom": 2.597, "formation_energy_ev_per_atom": -0.029, "bulk_modulus_gpa": 29.339, "shear_modulus_gpa": 14.859, "failures": [], "structure_from_the_learned_potential": {"cubic_cell_side_angstrom": 13.863, "positions_angstrom": {"Ge": [[12.342, 7.066, 0.587], [5.913, 8.753, 8.005], [13.107, 11.459, 10.862], [8.584, 13.449, 0.434], [13.188, 10.069, 8.868], [8.991, 1.293, 2.265], [1.915, 5.479, 4.71], [3.392, 3.824, 3.595], [2.798, 11.4, 4.798], [9.354, 7.971, 8.386], [11.657, 13.014, 4.816], [1.156, 6.547, 2.591], [9.381, 13.847, 4.33], [6.319, 12.523, 4.149], [9.94, 3.697, 7.212], [5.876, 1.226, 11.646], [1.5, 12.668, 1.835], [3.314, 6.228, 9.166], [5.038, 11.073, 1.317], [4.013, 0.341, 13.022], [3.389, 6.246, 6.622], [11.455, 11.225, 7.418], [7.287, 6.117, 1.795], [1.941, 0.045, 9.997], [6.478, 4.978, 7.039], [8.197, 1.198, 12.397], [7.342, 11.161, 0.384], [0.204, 2.12, 4.034], [10.214, 4.65, 10.489], [3.952, 13.291, 1.441], [2.753, 2.47, 10.323], [1.638, 5.677, 12.312], [4.641, 2.286, 5.211], [10.995, 9.215, 0.028], [1.707, 10.26, 8.185], [8.334, 0.007, 6.618], [0.951, 13.087, 5.975], [10.446, 3.813, 0.119], [8.952, 11.679, 7.756], [8.596, 8.997, 0.854]], "Sb": [[11.065, 12.791, 13.594], [13.151, 7.452, 9.628], [12.298, 4.424, 4.073], [10.646, 10.753, 11.626], [4.568, 5.465, 1.69], [0.009, 4.811, 6.459], [13.137, 0.234, 10.242], [0.253, 4.863, 0.639], [3.417, 7.909, 2.538], [5.393, 8.262, 12.093], [4.269, 5.462, 12.612], [3.183, 12.15, 11.582], [5.211, 3.547, 10.537], [8.214, 12.457, 10.262], [7.936, 2.186, 8.215], [2.951, 8.772, 10.079], [0.833, 8.227, 11.997], [0.801, 11.842, 13.148], [9.754, 1.099, 10.215], [7.192, 3.334, 2.304], [10.977, 7.012, 4.814], [3.441, 9.331, 0.091], [13.601, 0.672, 13.066], [1.166, 4.622, 9.878]], "Se": [[8.468, 11.742, 3.601], [5.86, 13.692, 9.701], [2.311, 2.06, 12.729], [10.352, 5.828, 1.37], [12.969, 7.291, 6.454], [10.599, 2.774, 5.118], [6.006, 13.273, 6.344], [11.735, 11.012, 1.492], [5.582, 7.099, 5.945], [9.231, 5.981, 6.625], [2.521, 12.605, 7.978], [7.275, 7.245, 9.432], [13.071, 7.958, 2.741], [4.105, 3.864, 7.139], [6.938, 3.324, 5.011], [1.572, 1.563, 6.001], [6.602, 10.712, 12.013], [1.85, 2.558, 2.231], [12.213, 13.577, 7.127], [2.405, 9.345, 6.119], [11.163, 2.04, 1.519], [7.593, 7.182, 13.383], [8.163, 3.477, 13.279], [1.469, 10.579, 2.961], [10.762, 7.149, 10.644], [11.724, 10.645, 5.093], [7.825, 9.845, 6.684], [5.642, 0.519, 2.758], [11.896, 3.827, 12.146], [7.866, 8.148, 3.004], [11.769, 3.881, 8.694], [13.359, 13.727, 3.189], [5.097, 10.534, 3.723]]}}, "structure_relaxed_by_dft": {"cubic_cell_side_angstrom": 13.841, "positions_angstrom": {"Ge": [[12.277, 6.925, 0.652], [5.899, 8.773, 7.99], [12.926, 11.576, 10.673], [8.499, 13.425, 0.47], [13.117, 10.033, 8.77], [8.946, 1.295, 2.26], [2.013, 5.419, 4.692], [3.561, 3.794, 3.613], [2.819, 11.286, 4.769], [9.357, 7.889, 8.338], [11.72, 13.056, 4.712], [1.233, 6.447, 2.541], [9.416, 0.037, 4.327], [6.329, 12.508, 4.192], [9.916, 3.63, 7.193], [5.711, 1.234, 11.751], [1.304, 12.531, 1.768], [3.206, 6.172, 9.227], [4.965, 11.139, 1.365], [3.868, 0.265, 13.116], [3.395, 6.184, 6.662], [11.482, 11.163, 7.22], [7.458, 6.157, 1.656], [1.926, 0.095, 9.895], [6.568, 5.103, 7.186], [8.071, 1.178, 12.41], [7.269, 11.184, 0.447], [0.524, 2.214, 4.362], [10.111, 4.653, 10.441], [3.769, 13.315, 1.619], [2.736, 2.501, 10.324], [1.453, 5.656, 12.271], [4.859, 2.311, 5.232], [11.045, 9.147, 13.727], [1.698, 10.105, 8.209], [8.366, 0.027, 6.623], [1.128, 12.889, 6.026], [10.338, 3.775, 0.102], [9.041, 11.644, 7.667], [8.679, 9.095, 0.882]], "Sb": [[10.927, 12.708, 13.471], [13.05, 7.447, 9.656], [12.271, 4.499, 4.03], [10.456, 10.796, 11.372], [4.664, 5.354, 1.559], [0.064, 4.76, 6.351], [13.048, 0.362, 10.157], [0.206, 4.747, 0.653], [3.516, 7.775, 2.525], [5.449, 8.381, 12.098], [4.129, 5.603, 12.551], [3.102, 12.151, 11.49], [5.171, 3.625, 10.71], [8.358, 12.449, 10.117], [7.801, 2.154, 8.237], [2.809, 8.701, 10.21], [0.626, 8.245, 12.08], [0.664, 11.671, 12.934], [9.694, 1.144, 10.25], [7.17, 3.352, 2.378], [11.039, 7.036, 4.776], [3.483, 9.301, 0.148], [13.494, 0.58, 13.01], [1.042, 4.593, 9.786]], "Se": [[8.484, 11.719, 3.687], [5.566, 0.26, 9.613], [2.202, 2.037, 12.727], [10.245, 5.698, 1.523], [12.997, 7.309, 6.443], [10.747, 2.72, 5.129], [6.004, 13.299, 6.374], [11.769, 10.996, 1.403], [5.566, 7.133, 5.972], [9.244, 5.924, 6.535], [2.614, 12.395, 8.032], [7.24, 7.11, 9.355], [13.143, 7.874, 2.758], [4.214, 3.871, 7.201], [7.129, 3.435, 5.01], [1.997, 1.284, 6.118], [6.482, 10.898, 12.05], [1.996, 2.446, 2.396], [12.195, 13.542, 7.055], [2.458, 9.226, 6.126], [11.102, 2.001, 1.474], [7.703, 7.32, 13.25], [8.067, 3.503, 13.218], [1.468, 10.456, 2.967], [10.612, 7.173, 10.593], [11.846, 10.683, 4.875], [7.801, 9.83, 6.654], [5.649, 0.531, 2.8], [11.83, 3.895, 12.137], [7.837, 8.147, 2.971], [11.736, 3.944, 8.683], [13.375, 0.13, 3.199], [5.102, 10.501, 3.779]]}}, "run_times": ["melt and quench on a learned NEP in LAMMPS, and an anneal on PET-MAD-S 1.6, 6 runs (97 to 103 atoms): 1,240 to 1,433 s each on 4 vCPUs (AMD EPYC).", "r²SCAN+rVV10 relaxation in VASP, 6 runs (97 to 103 atoms): 465 to 1,070 s each on 16 vCPUs (AMD EPYC, Intel Xeon).", "r²SCAN response to a field in VASP, 3 runs (97 to 103 atoms): 1,191 to 3,848 s each on 16 vCPUs (Intel Xeon).", "r²SCAN+rVV10 force constants in VASP, 3 runs (97 to 103 atoms): 373 to 475 s each on 16 vCPUs (AMD EPYC, Intel Xeon).", "r²SCAN+rVV10 elastic constants in VASP, 6 runs (97 to 103 atoms): 737 to 1,288 s each on 16 vCPUs (AMD EPYC, Intel Xeon).", "HSE06 levels in VASP, 4 runs (97 to 103 atoms): 100 to 215 s each on 16 vCPUs (AMD EPYC, Intel Xeon).", "r²SCAN optical spectrum in VASP, 4 runs (97 to 103 atoms): 411 to 684 s each on 16 vCPUs (AMD EPYC).", "r²SCAN response to a field in VASP, with no result: 63 s on 16 vCPUs (AMD EPYC)."]}